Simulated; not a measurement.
{"formula": "NiTa2O6", "space_group": "P4_2/mnm", "property": "the electronic and static permittivities, Born charges and optical vibrations at Γ", "method": {"name": "the dielectric response, starting from the crystal as relaxed in RPBE", "program": "our DFT code", "run_in": "RPBE", "as_run": ["Our DFT code calculated the response to a field and the vibrations at Γ by perturbation theory in RPBE, for the relaxed crystal, in its magnetic order and averaged over that order's domains."], "by_quantity": ["birefringence: RPBE, of the electrons alone, at long wavelengths; in size", "refractive index: RPBE, of the electrons alone, at long wavelengths"], "in_general": "Perturbation theory gives the electronic permittivity and, except in most magnets, the Born charges. Where it can't take the ground state's functional, another stands in. Harmonic vibrations give the ions' part. Against measurements, r²SCAN's electronic permittivity was typically 5% off (HSE06's 2%), at worst 31% high or 66% low, and the top frequency 3%. Across 120 crystals, r²SCAN's static permittivity was typically 4% off below 20, and 21% above. Our DFT code gives the electrons' response and force constants. A repeat uses VASP. Our own scripts take slopes where runs give only forces or Berry phases, impose symmetry and sum rules, find the modes, and apply Gonze and Lee's formulas."}, "notes": ["Our DFT code calculated the response to a field and the vibrations at Γ by perturbation theory in RPBE, for the relaxed crystal, in its magnetic order and averaged over that order's domains."], "caution": "Some of these results are doubtful; see the notes after them.", "structure": {"cell": {"a": 4.828, "c": 9.168}, "sites": [["Ni", "2a", 0, 0, 0], ["Ta", "4e", 0, 0, 0.3303], ["O", "4f", 0.3119, 0.3119, 0], ["O", "8j", 0.2962, 0.2962, 0.3246]], "relaxed_in": "RPBE", "starting_structure": "a measured one from the Crystallography Open Database"}, "values": {"electronic_permittivity": 6.38, "static_permittivity": 37.8, "refractive_index": 2.527, "birefringence": 0.082, "lowest_optical_vibration_at_Γ_in_cm⁻¹": 8, "highest_vibration_at_Γ_without_the_longitudinal_shift_in_cm⁻¹": 824, "highest_vibration_at_Γ_with_the_longitudinal_shift_in_cm⁻¹": 824}, "notes_on_the_results": {"notes": ["Electronic permittivity ε∞, with the ions held: 6.24 in the plane of a and b and 6.66 along c, with a mean of 6.38. Well below the gap and above the vibrations, the mean gives a refractive index of 2.527, and the birefringence is 0.082, with the higher index for a field along c.", "Born charges in e, as means over directions: Ni +2.19 (principal values +1.72, +2.27 and +2.58), Ta +7.50 (principal values +6.11, +8.13 and +8.26), O1 −2.75 (principal values −4.08, −2.99 and −1.17), O2 −2.93 (principal values −5.29, −2.27 and −1.21).", "Static permittivity, with the ions free and the cell held: 35.1 in the plane of a and b and 43.2 along c, with a mean of 37.8. Of the 31.4 that the ions add to the mean, 11.7 comes from the vibration at 241 cm⁻¹ (kinetic energy 80% O and 12% Ta), 9.96 from that at 198 cm⁻¹ (46% Ta, 29% O and 24% Ni) and 5.60 from that at 232 cm⁻¹ (62% O, 20% Ni and 17% Ta). The lowest vibration that adds 0.1 or more is at 165 cm⁻¹ (77% Ni and 18% Ta), and adds 0.57. The polar vibrations' mean frequency, weighted by what each adds and taken over inverse squares, is 229 cm⁻¹.", "Optical vibrations at Γ, without the longitudinal shift, run from 8 to 824 cm⁻¹, and number 51. The lowest one's kinetic energy is 100% Ta, and the highest one's 98% O. With the field that a long polar wave brings, the polar vibrations reach 811 cm⁻¹ at most, so the highest frequency is still the 824 of one that isn't polar.", "The lowest frequency is too near zero to tell whether the crystal would distort, since for such a vibration a real one under 20 cm⁻¹ can't be told from an imaginary one."], "on_the_method": {"caveats": ["The lowest frequency is too near zero to tell whether the crystal would distort, since for such a vibration a real one under 20 cm⁻¹ can't be told from an imaginary one."]}}, "run_times": {"this_calculation": ["Our DFT code, RPBE DFPT Γ-point phonons, permittivity and Born charges with their ground state (36 atoms, 32 k-points, 160-point k-mesh for the field's response in a reduced basis, spin-polarised): 58 min on 16 vCPUs (AMD EPYC)."]}}